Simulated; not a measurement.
{"formula": "Sn2H3CPO3Cl2", "space_group": "P-1", "property": "phonon spectrum", "method": {"name": "harmonic phonons by finite displacements in r²SCAN+rVV10", "program": "The DFT code for the forces and phonopy 4.13 for the interpolation, with our own scripts for the force constants and sums", "known_error": "In our tests of r²SCAN on insulators without moments, the highest optical frequency at Γ, without any longitudinal shift, was typically 1.3% from the measured one (91 crystals) and the entropy at 298 K 1.2% (62), with nine in ten within about 6 and 4%, but one soft polar mode was 30% too low."}, "notes": ["The force constants are from frozen waves at 8 distinct wavevectors, on a superlattice that is at least 9 Å across.", "The LO–TO splitting is from Born charges and ε∞ found by perturbation theory with r²SCAN.", "The sums over the modes are given whether or not the crystal survives to each temperature, and leave out anharmonicity and thermal expansion.", "An instability between the calculated wavevectors could be missed, as could a weak one to a uniform strain.", "The Debye temperature is that of a Debye spectrum with the same mean frequency, and can lie far from the usual one, which rests on the sound waves.", "The dispersion's lines are in the reciprocal axes of the conventional cell, and run from Γ up to the wave that doubles the primitive cell. A point with * is interpolated, which is least sure for the lowest branches, and can make a real mode imaginary. At ζ = 0 the longitudinal modes have their shift for that direction. On a superlattice under 10 Å across, a low mode with * can be off by half or more, as one was in our test of HfVGe. Here the interpolation may well make the lowest modes too soft.", "Wavevectors q are in the reciprocal axes of the conventional cell.", "The values leave out spin–orbit coupling.", "The remaining notes are on the crystal's structure and ground state.", "The gap in r²SCAN+rVV10 is typically 20 to 30% too narrow, by our tests."], "caution": "Some of these results are doubtful; see the notes after them.", "values": {"has_imaginary_modes": false, "highest_frequency_cm-1": 3135, "optical_frequencies_at_gamma_cm-1": [37, 43, 44, 56, 60, 71, 74, 79, 82, 82, 89, 99, 102, 118, 122, 126, 127, 137, 142, 154, 158, 166, 168, 174, 177, 210, 220, 232, 237, 242, 242, 246, 254, 301, 304, 312, 314, 327, 333, 463, 463, 499, 500, 536, 547, 783, 783, 900, 900, 908, 909, 945, 946, 1019, 1019, 1077, 1116, 1315, 1315, 1419, 1419, 1438, 1439, 3030, 3030, 3125, 3125, 3135, 3135], "frequencies_at_zone_boundary_cm-1": {"q = (0, 0, 1/2)": [18, 24, 26, 26, 34, 42, 60, 63, 71, 74, 82, 82, 89, 96, 100, 102, 117, 122, 128, 136, 144, 148, 155, 158, 169, 172, 177, 181, 211, 220, 238, 240, 241, 242, 246, 270, 304, 306, 313, 315, 334, 340, 463, 463, 500, 500, 546, 547, 783, 783, 900, 900, 908, 909, 945, 946, 1020, 1020, 1116, 1118, 1315, 1315, 1419, 1419, 1438, 1438, 3029, 3030, 3125, 3125, 3135, 3135], "q = (0, 1/2, 1/2)": [20, 36, 38, 41, 45, 50, 61, 65, 75, 76, 78, 82, 88, 91, 100, 102, 115, 121, 128, 128, 135, 142, 151, 154, 168, 170, 172, 176, 227, 230, 237, 237, 240, 247, 258, 268, 303, 307, 312, 312, 327, 333, 465, 466, 505, 508, 537, 541, 784, 784, 900, 900, 907, 908, 944, 946, 1023, 1027, 1079, 1095, 1314, 1320, 1419, 1419, 1438, 1438, 3030, 3030, 3125, 3125, 3135, 3135], "q = (0, 1/2, 0)": [29, 34, 40, 41, 46, 49, 61, 62, 68, 76, 82, 82, 83, 93, 96, 105, 117, 122, 126, 128, 132, 145, 150, 154, 168, 170, 174, 175, 226, 230, 235, 238, 240, 250, 252, 274, 298, 310, 311, 313, 326, 335, 466, 466, 506, 506, 539, 539, 784, 784, 900, 900, 907, 908, 945, 946, 1025, 1025, 1085, 1089, 1314, 1320, 1419, 1419, 1438, 1438, 3030, 3030, 3125, 3125, 3135, 3135], "q = (1/2, 0, 0)": [37, 43, 54, 57, 60, 63, 68, 69, 76, 77, 79, 85, 91, 92, 101, 110, 117, 125, 128, 129, 137, 138, 149, 150, 158, 163, 174, 177, 218, 220, 231, 232, 239, 244, 270, 271, 280, 282, 315, 316, 335, 336, 456, 457, 504, 505, 555, 556, 785, 786, 897, 897, 908, 908, 976, 980, 1027, 1038, 1061, 1065, 1313, 1313, 1424, 1426, 1438, 1439, 3031, 3031, 3123, 3123, 3135, 3135], "q = (1/2, 0, 1/2)": [40, 45, 54, 55, 61, 65, 66, 71, 73, 74, 81, 87, 90, 92, 106, 110, 114, 123, 128, 133, 133, 140, 148, 148, 159, 164, 175, 177, 217, 220, 231, 233, 239, 244, 270, 272, 280, 281, 315, 315, 336, 336, 456, 457, 504, 505, 555, 557, 785, 785, 897, 897, 908, 909, 978, 979, 1030, 1034, 1063, 1064, 1313, 1313, 1425, 1425, 1438, 1439, 3031, 3031, 3123, 3123, 3135, 3135], "q = (1/2, 1/2, 0)": [42, 48, 52, 58, 60, 64, 65, 69, 71, 79, 88, 89, 92, 93, 106, 110, 112, 120, 121, 128, 135, 140, 152, 152, 160, 162, 175, 178, 231, 231, 234, 244, 244, 251, 272, 272, 283, 283, 317, 318, 336, 337, 457, 458, 507, 507, 553, 556, 785, 785, 896, 897, 907, 908, 974, 974, 1027, 1028, 1061, 1062, 1313, 1313, 1424, 1425, 1439, 1439, 3031, 3031, 3123, 3123, 3135, 3135], "q = (1/2, 1/2, 1/2)": [45, 45, 52, 58, 59, 63, 68, 71, 74, 77, 86, 91, 92, 93, 108, 110, 112, 116, 127, 129, 133, 138, 152, 152, 158, 163, 174, 179, 230, 232, 237, 238, 249, 252, 270, 272, 282, 284, 317, 318, 336, 338, 458, 458, 507, 507, 554, 555, 785, 785, 896, 897, 907, 908, 974, 974, 1026, 1029, 1060, 1063, 1313, 1313, 1424, 1426, 1439, 1439, 3031, 3031, 3123, 3123, 3135, 3135]}, "dispersion_cm-1": {"(ζ, 0, 0)": {"ζ = 0": [0, 0, 0, 37, 43, 44, 57, 60, 71, 74, 80, 82, 82, 92, 99, 102, 118, 122, 126, 134, 140, 142, 154, 161, 167, 168, 174, 184, 211, 220, 237, 239, 241, 246, 246, 276, 302, 304, 314, 316, 333, 336, 463, 467, 500, 513, 536, 547, 783, 784, 900, 901, 908, 909, 945, 966, 1019, 1056, 1077, 1116, 1315, 1315, 1419, 1419, 1438, 1439, 3030, 3030, 3125, 3125, 3135, 3135], "ζ = 1/4*": [27, 32, 41, 41, 52, 58, 62, 67, 70, 75, 79, 87, 90, 92, 96, 110, 115, 121, 128, 132, 134, 146, 150, 153, 162, 170, 171, 179, 214, 220, 236, 238, 239, 244, 260, 274, 287, 290, 315, 316, 330, 337, 460, 462, 502, 509, 544, 556, 784, 785, 897, 899, 908, 909, 965, 973, 1024, 1048, 1069, 1088, 1313, 1314, 1422, 1423, 1438, 1439, 3030, 3030, 3124, 3124, 3135, 3135], "ζ = 1/2": [37, 43, 54, 57, 60, 63, 68, 69, 76, 77, 79, 85, 91, 92, 101, 110, 117, 125, 128, 129, 137, 138, 149, 150, 158, 163, 174, 177, 218, 220, 231, 232, 239, 244, 270, 271, 280, 282, 315, 316, 335, 336, 456, 457, 504, 505, 555, 556, 785, 786, 897, 897, 908, 908, 976, 980, 1027, 1038, 1061, 1065, 1313, 1313, 1424, 1426, 1438, 1439, 3031, 3031, 3123, 3123, 3135, 3135]}, "(0, ζ, 0)": {"ζ = 0": [0, 0, 0, 37, 43, 44, 56, 60, 71, 74, 79, 82, 82, 89, 99, 102, 118, 122, 126, 129, 137, 142, 154, 158, 167, 168, 174, 179, 220, 230, 237, 237, 241, 246, 246, 257, 304, 307, 314, 314, 333, 334, 463, 465, 500, 505, 537, 547, 783, 785, 900, 900, 908, 909, 945, 948, 1019, 1025, 1086, 1116, 1315, 1317, 1419, 1419, 1438, 1439, 3030, 3030, 3125, 3125, 3135, 3135], "ζ = 1/4*": [20, 22, 28, 36, 42, 44, 55, 64, 70, 75, 79, 83, 85, 92, 98, 104, 116, 123, 125, 129, 134, 144, 152, 156, 167, 169, 174, 176, 227, 229, 234, 238, 241, 247, 252, 264, 301, 308, 312, 314, 328, 335, 465, 465, 503, 506, 538, 543, 784, 785, 900, 900, 908, 909, 945, 947, 1022, 1024, 1085, 1101, 1315, 1318, 1419, 1419, 1438, 1438, 3030, 3030, 3125, 3125, 3135, 3135], "ζ = 1/2": [29, 34, 40, 41, 46, 49, 61, 62, 68, 76, 82, 82, 83, 93, 96, 105, 117, 122, 126, 128, 132, 145, 150, 154, 168, 170, 174, 175, 226, 230, 235, 238, 240, 250, 252, 274, 298, 310, 311, 313, 326, 335, 466, 466, 506, 506, 539, 539, 784, 784, 900, 900, 907, 908, 945, 946, 1025, 1025, 1085, 1089, 1314, 1320, 1419, 1419, 1438, 1438, 3030, 3030, 3125, 3125, 3135, 3135]}, "(0, 0, ζ)": {"ζ = 0": [0, 0, 0, 37, 43, 44, 60, 66, 71, 74, 82, 82, 87, 97, 99, 102, 118, 124, 126, 134, 142, 153, 154, 158, 168, 172, 174, 183, 212, 220, 237, 241, 241, 242, 246, 271, 304, 306, 314, 315, 333, 341, 463, 463, 500, 500, 547, 547, 783, 783, 900, 900, 908, 909, 945, 946, 1019, 1020, 1116, 1118, 1315, 1315, 1419, 1419, 1438, 1439, 3030, 3030, 3125, 3125, 3135, 3135], "ζ = 1/4*": [11, 14, 19, 34, 35, 50, 57, 66, 71, 74, 82, 82, 88, 96, 99, 102, 118, 122, 127, 135, 143, 150, 155, 158, 168, 172, 175, 182, 211, 220, 238, 241, 241, 242, 246, 271, 304, 306, 313, 315, 333, 340, 463, 463, 500, 500, 546, 547, 783, 783, 900, 900, 908, 909, 945, 946, 1019, 1020, 1116, 1118, 1315, 1315, 1419, 1419, 1438, 1439, 3029, 3030, 3125, 3125, 3135, 3135], "ζ = 1/2": [18, 24, 26, 26, 34, 42, 60, 63, 71, 74, 82, 82, 89, 96, 100, 102, 117, 122, 128, 136, 144, 148, 155, 158, 169, 172, 177, 181, 211, 220, 238, 240, 241, 242, 246, 270, 304, 306, 313, 315, 334, 340, 463, 463, 500, 500, 546, 547, 783, 783, 900, 900, 908, 909, 945, 946, 1020, 1020, 1116, 1118, 1315, 1315, 1419, 1419, 1438, 1438, 3029, 3030, 3125, 3125, 3135, 3135]}}, "density_of_states": {"bin_width_cm-1": 200, "percent_of_modes": [39, 19, 8, 3, 8, 6, 3, 6, 0, 0, 0, 0, 0, 0, 0, 8]}, "mean_frequency_cm-1": 666, "mean_frequency_by_element_cm-1": {"Sn": 105, "H": 1591, "C": 711, "P": 601, "O": 473, "Cl": 139}, "debye_temperature_of_the_mean_frequency_K": 1278, "widest_gap_cm-1": 1590, "branch_groups": [{"branches": 28, "range_cm-1": [0, 188], "kinetic_energy_percent": {"Sn": 37, "Cl": 32, "O": 16}}, {"branches": 14, "range_cm-1": [210, 347], "kinetic_energy_percent": {"O": 36, "Cl": 22, "H": 20, "Sn": 11}}, {"branches": 2, "range_cm-1": [456, 472], "kinetic_energy_percent": {"O": 73, "P": 18}}, {"branches": 2, "range_cm-1": [499, 518], "kinetic_energy_percent": {"O": 59, "C": 20, "P": 15}}, {"branches": 2, "range_cm-1": [536, 558], "kinetic_energy_percent": {"O": 76, "P": 17}}, {"branches": 2, "range_cm-1": [783, 787], "kinetic_energy_percent": {"C": 39, "P": 28, "O": 19, "H": 14}}, {"branches": 4, "range_cm-1": [896, 909], "kinetic_energy_percent": {"H": 65, "C": 20, "O": 14}}, {"branches": 2, "range_cm-1": [944, 980], "kinetic_energy_percent": {"O": 54, "P": 33}}, {"branches": 4, "range_cm-1": [1019, 1120], "kinetic_energy_percent": {"O": 60, "P": 37}}, {"branches": 2, "range_cm-1": [1313, 1320], "kinetic_energy_percent": {"H": 78, "C": 21}}, {"branches": 2, "range_cm-1": [1419, 1426], "kinetic_energy_percent": {"H": 96}}, {"branches": 2, "range_cm-1": [1438, 1439], "kinetic_energy_percent": {"H": 96}}, {"branches": 2, "range_cm-1": [3029, 3031], "kinetic_energy_percent": {"H": 97}}, {"branches": 2, "range_cm-1": [3123, 3125], "kinetic_energy_percent": {"H": 91}}, {"branches": 2, "range_cm-1": [3135, 3135], "kinetic_energy_percent": {"H": 91}}], "zero_point_energy_meV_per_atom": 123.9, "vibrational_free_energy_meV_per_atom": {"50 K": 123, "100 K": 120, "200 K": 107, "298 K": 86, "600 K": -6, "1000 K": -177}, "vibrational_entropy_J_per_K_mol_atoms": {"50 K": 3.5, "100 K": 8.7, "200 K": 16.8, "298 K": 22.8, "600 K": 35.4, "1000 K": 46.1}, "isochoric_heat_capacity_J_per_K_mol_atoms": {"50 K": 5.3, "100 K": 9.6, "200 K": 13.8, "298 K": 16.0, "600 K": 19.9, "1000 K": 22.0}, "isochoric_specific_heat_at_298_K_J_per_g_K": 0.478, "mean_on_site_force_constant_N_per_m": {"Sn": 122, "H": 220, "C": 779, "P": 918, "O": 312, "Cl": 51}, "rms_displacement_along_one_axis_at_298_K_Å": null, "rms_displacement_along_one_axis_at_0_K_Å": null, "rms_displacement_by_axis_at_298_K_Å": null}, "structure": {"cell": {"a": 4.698, "b": 6.06, "c": 13.56, "alpha": 80.92, "beta": 88.99, "gamma": 89.78}, "sites": [["Sn", "2i", 0.1853, 0.4382, 0.3664], ["Sn", "2i", 0.2114, 0.7573, 0.0688], ["H", "2i", 0.0296, 0.9669, 0.7137], ["H", "2i", 0.3541, -0.0123, 0.6431], ["H", "2i", 0.3454, 0.8453, 0.7696], ["C", "2i", 0.2602, 0.9843, 0.7174], ["P", "2i", 0.3293, 0.2406, 0.7602], ["O", "2i", 0.2052, 0.2334, 0.866], ["O", "2i", 0.2201, 0.436, 0.685], ["O", "2i", 0.3428, 0.7265, 0.2318], ["Cl", "2i", 0.2094, 0.333, 0.1029], ["Cl", "2i", 0.2203, 0.749, 0.4703]], "relaxed_in": "r²SCAN+rVV10", "starting_structure": "a measured one from the Crystallography Open Database"}, "ground_state": {"method": "r²SCAN+rVV10", "program": "dft", "energy_above_hull_meV_per_atom": 0, "magnetic_order": "none"}, "notes_on_the_results": {"notes": ["No mode is imaginary at the wavevectors that were calculated. Between them the interpolation dips to 7i cm⁻¹ in a few modes, which is probably its own error. Calculated directly at q = (1/8, 1/8, 0), where it gave 5i, the lowest mode is 19 cm⁻¹.", "The optical frequencies at Γ are without the shift of the longitudinal modes, which takes none above the highest.", "The zone's boundary is listed only where a wave doubles the cell. The softest mode there has 61% of its kinetic energy on Sn, 15% on Cl and 13% on O, and moves the atoms mostly along b.", "The displacements are unsettled and may be far off, and the sums at 50 to 200 K are less sure than the rest, since they rest on the longest waves, which the interpolation makes too soft."]}, "run_times": {"this_property": ["r²SCAN+rVV10 single point, 371 runs: from 6 s (24 atoms, 32 k-points) to 2.6 min (192 atoms, 6 k-points) on 16 vCPUs, summing to 2.4 h.", "r²SCAN DFPT permittivity and Born charges with their ground state (24 atoms, 32 k-points, further k-points of its own for the field's response): 33 s on 16 vCPUs (Intel Xeon).", "phonopy, phonon spectrum and thermal properties from given force constants (24 atoms): 9 s on 4 vCPUs (AMD EPYC).", "phonopy, phonon density of states from given force constants (24 atoms): 4 s on 4 vCPUs (AMD EPYC).", "phonopy, phonon dispersion from given force constants (24 atoms): 2 s on 4 vCPUs (AMD EPYC).", "Together these used 39 vCPU-hours."]}}